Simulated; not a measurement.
{"formula": "Mg2ScS3", "space_group": "P-3m1", "property": "optical response and colour of a metal", "method": {"name": "r²SCAN", "program": "dft", "known_error": "In our tests on 21 metals, its reflectance near 633 nm missed the measured one by 4 percentage points in the median, but by 19 to 28 in copper, TiN and AuAl₂, and in an earlier test by 38 in VN."}, "notes": ["The spectrum is that of independent particles, without local fields or spin–orbit coupling. The free electrons' damping isn't calculated, but taken as 0.1 eV. The transitions between bands are smeared by 0.1 eV, and their lifetimes, which would smooth peaks and dips, are left out.", "A reflectance is a flat surface's at normal incidence, and the colour is that of its mirror reflection in daylight. They and ε are means over polarisations. The film is free-standing and has that mean ε, and the sunlight is AM1.5G. The sphere is far smaller than the wavelength, and a value for a range is a mean over photon energy. The dip is the lowest clear local minimum from 390 to 750 nm, and its place is only rough.", "The lowest plasmon is taken as the first energy at which ε₁ rises through zero with an ε₂ under 2, or under 5 if that zero is sharp. The strongest peak of energy loss can lie far higher."], "structure": {"cell": {"a": 3.653, "c": 9.166}, "sites": [["Mg", "2d", "1/3", "2/3", 0.3355], ["Sc", "1a", 0, 0, 0], ["S", "1b", 0, 0, 0.5], ["S", "2d", "1/3", "2/3", 0.8278]], "relaxed_in": "r²SCAN", "starting_structure": "a calculated one from the Open Quantum Materials Database"}, "values": {"unscreened_plasma_energy_of_free_electrons_eV": 3.18, "least_unscreened_plasma_energy_over_polarisations_eV": 1.16, "polarisation_of_plasmon_and_onset": "across c", "lowest_plasmon_eV": 1.5, "interband_onset_eV": 1.7, "width_of_clear_window_above_plasmon_eV": 0.19, "reflectance_percent": {"450 nm": 16, "550 nm": 13, "633 nm": 9, "650 nm": 10}, "permittivity_at_633_nm": {"ε1": 3.2, "ε2": 1.0}, "dip_in_reflectance": {"wavelength_nm": 620, "reflectance_percent": 9}, "interband_ε2": {"0.5 eV": 0.0, "0.75 eV": 0.02, "1 eV": 0.12, "1.25 eV": 0.29, "1.5 eV": 0.93, "2 eV": 0.71, "3 eV": 0.75, "5 eV": 3.1}, "colour_CIELAB": {"L*": 42, "a*": -3, "b*": -10, "C*": 10}, "sunlight_absorbed_by_an_opaque_piece_percent": 70, "daylight_through_a_10_nm_film_percent": 89, "width_of_hyperbolic_range_eV": 0.91, "absorption_of_a_small_sphere_in_water_um2_per_um3": {"400 to 700 nm": 3.3, "700 to 1350 nm": 19}, "mean_interband_ε2_from_800_to_2500_nm": 0.25}, "ground_state": {"method": "r²SCAN", "program": "dft", "energy_above_hull_meV_per_atom": 62, "magnetic_order": "none"}, "notes_on_the_results": {"notes": ["The free electrons' plasma energy is 3.18 eV (3.8 across c and 1.2 along c). The plasmon is given for light polarised across c, where the crystal conducts best. With the transitions between bands, the lowest plasmon lies at 1.50 eV, where that polarisation's ε₁ rises through zero and ε₂, with the free electrons' part, is 1.2. By axis, the lowest plasmons are: 1.50 eV across c and 0.42 eV along c.", "Up to 8 eV, the mean ε₂ of the transitions between bands has local peaks of 1.4 at 1.8 eV, 0.82 at 2.4 eV, 3.7 at 4.1 eV and 9.2 at 6.7 eV. For light polarised across c, the ε₂ of the transitions between bands first reaches 1 at 1.70 eV. It stays under 1 from the plasmon up to 1.70 eV, which is a clear window of 0.19 eV.", "At 633 nm, by axis, ε is 1.6 + 0.99i across c and 6.5 + 1.1i along c. Depending on the polarisation, it reflects 4% across c and 19% along c, a contrast of 15 points.", "Between 0.5 and 5 eV, a small sphere of it in water absorbs with its most prominent peak at 1.21 eV, where its cross-section for each volume is 84 μm² per μm³ and ε is −3.5 + 1.0i for the polarisation that absorbs most. The sphere's plasmon needs ε₁ near −3.5 and a small ε₂.", "From 0.47 eV to 1.38 eV the crystal is hyperbolic: ε₁ is negative for one polarisation and positive for another, and in both larger in size than ε₂. The loss matters least at 0.83 eV, where ε is −15 + 2.5i across c and 5.4 + 0.28i along c. Its lower end is set by the positive ε₁, and just beyond it ε is 1.0 + 1.3i along c. Its upper end is set by the negative ε₁, and just beyond it ε is −0.97 + 1.1i across c."]}, "run_times": {"this_property": ["r²SCAN single point with independent-particle optics (6 atoms, 576 k-points, 62 bands, k·p interpolation between the k-points): 38 s on 4 vCPUs (Intel Xeon)."]}}